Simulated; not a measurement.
{"formula": "CH4N6", "space_group": "P2_1/c", "property": "Bader charges", "method": {"name": "r²SCAN+rVV10, with Bader's analysis of the density", "program": "our DFT code", "known_error": "In our tests on over 100 crystals, our DFT code's and VASP's mean charges of an element differed by 0.01 e in the median, and by about 0.3 e at most, in perchlorates, where our DFT code's match a calculation with all the electrons."}, "notes": ["Sites are numbered by element in the order of the structure's list, and are given only where an element's atoms differ by 0.05 e or more.", "A Bader charge is not an oxidation state: in a salt it's usually smaller, and in an alloy it also counts how the atoms share the space.", "Our own script averages the atoms' charges, and gives any maximum of the density on a bond between two like atoms of a non-metal or metalloid to those atoms.", "The remaining notes are on the crystal's structure and ground state.", "In a crystal of molecules, the gap in r²SCAN+rVV10 was typically 35 to 45% narrower than by G₀W₀ in our tests."], "structure": {"cell": {"a": 6.437, "b": 6.007, "c": 10.6, "beta": 106.33}, "sites": [["C", "4e", 0.2042, 0.1457, 0.4344], ["H", "4e", 0.077, 0.5661, 0.7828], ["H", "4e", 0.2, 0.6933, 0.933], ["H", "4e", 0.2852, 0.0446, 0.7318], ["H", "4e", 0.5185, 0.02, 0.6971], ["N", "4e", 0.1617, 0.1534, 0.8793], ["N", "4e", 0.1786, 0.5531, 0.8757], ["N", "4e", 0.2248, 0.0049, 0.9795], ["N", "4e", 0.2915, 0.1767, 0.5646], ["N", "4e", 0.3029, 0.1009, 0.0902], ["N", "4e", 0.3547, 0.0115, 0.658]], "relaxed_in": "r²SCAN+rVV10", "starting_structure": "a measured one from the Crystallography Open Database"}, "values": {"mean_charges_e": {"C": 1.65, "H": 0.47, "N": -0.59}, "charges_of_unlike_sites_e": {"H1": 0.49, "H2": 0.51, "H3": 0.45, "H4": 0.44, "N1": -0.76, "N2": -1.34, "N3": -0.11, "N4": -0.53, "N5": -0.1, "N6": -0.7}, "mean_basin_volumes_Å3": {"C": 5.1, "H": 2.9, "N": 13.6}}, "ground_state": {"method": "r²SCAN+rVV10", "program": "our DFT code", "energy_above_hull_meV_per_atom": 275, "magnetic_order": "none"}, "notes_on_the_results": {"notes": ["The remaining notes are on the crystal's structure and ground state.", "Its volume ends 7% smaller than in the measured structure from which it began. The calculation leaves out thermal and zero-point expansion."]}, "run_times": {"this_property": ["Our DFT code, r²SCAN+rVV10 single point with Bader charges (44 atoms, 90 k-points): 18 s on 16 vCPUs (AMD EPYC)."]}}